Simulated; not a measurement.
{"material": "amorphous Al₅₈Hf₂₇Si₁₅ oxynitride with 50% N", "nominal_atomic_percent": {"Al": 24.49, "Hf": 11.4, "N": 28.89, "O": 28.89, "Si": 6.33}, "how_its_cells_were_made": "The learned potential PET-MAD-S 1.6 cooled 6 melts of about 98 atoms (starting temperature 4100 to 4400 K) at 89 to 97 K/ps, with its pressure corrected to DFT's, to 45% of their starting temperature, and then to 300 K in a few ps. VASP, in r²SCAN+rVV10 without spin, then relaxed each glass's atoms and volume at 0 K. Springs kept the hot anions from pairing. So fast a quench leaves more disorder than a real glass has, and the composition may really crystallise or unmix.", "cell": "Number 6 of 6. One cell's values scatter about the glass's.", "atoms_in_the_cell": {"Al": 24, "Hf": 11, "N": 28, "O": 28, "Si": 6}, "structure": {"method": "A learned potential's quench, last relaxed in r²SCAN+rVV10 by our DFT code.", "cubic_cell_side_angstrom": 10.417, "positions_angstrom": {"Al": [[1.5, 1.9, 1.81], [0.5, 5.71, 4.11], [6.79, 4.0, 2.85], [1.18, 4.96, 1.4], [5.21, 7.06, 6.36], [10.12, 9.03, 7.88], [3.69, 7.26, 1.11], [6.1, 8.05, 3.59], [3.21, 7.96, 4.23], [6.43, 3.06, 0.52], [8.76, 1.2, 1.28], [3.81, 1.54, 10.23], [0.96, 8.27, 2.47], [1.56, 9.58, 10.27], [8.59, 6.48, 2.6], [9.53, 1.01, 6.13], [6.64, 6.17, 0.37], [7.64, 7.32, 8.41], [1.55, 1.05, 7.9], [1.13, 6.74, 6.28], [0.2, 4.24, 6.95], [1.76, 2.32, 5.25], [0.42, 3.28, 9.49], [6.85, 1.02, 3.45]], "Hf": [[4.53, 9.36, 8.91], [3.19, 4.35, 7.51], [9.38, 2.94, 3.63], [3.99, 9.93, 1.77], [7.06, 9.15, 0.76], [4.28, 2.22, 4.07], [6.83, 2.48, 6.72], [8.75, 9.45, 4.0], [8.07, 5.92, 5.47], [6.78, 9.47, 6.54], [3.55, 5.26, 3.99]], "N": [[7.85, 7.52, 3.91], [8.24, 4.81, 3.6], [5.52, 8.27, 1.8], [3.24, 8.52, 10.16], [5.86, 0.64, 7.36], [10.03, 5.78, 5.75], [0.97, 0.72, 6.03], [2.8, 8.31, 2.49], [2.98, 5.43, 1.74], [1.32, 2.9, 7.9], [2.9, 3.84, 5.24], [2.45, 0.68, 0.84], [7.04, 7.34, 6.69], [4.59, 3.09, 0.46], [7.26, 3.02, 9.28], [7.45, 2.38, 2.13], [8.15, 7.22, 0.92], [0.68, 10.2, 8.8], [5.03, 0.73, 2.96], [8.05, 10.14, 2.27], [7.54, 4.41, 6.81], [0.3, 8.61, 0.82], [8.6, 1.17, 4.55], [4.82, 7.05, 4.51], [2.03, 6.59, 4.66], [9.36, 7.69, 8.85], [8.6, 1.64, 7.51], [3.38, 0.84, 8.5]], "O": [[5.15, 0.19, 0.09], [7.28, 5.73, 9.16], [6.79, 4.69, 1.23], [2.86, 9.37, 5.13], [10.32, 6.86, 2.9], [4.87, 6.05, 0.23], [3.57, 1.37, 5.81], [0.86, 8.45, 6.55], [4.36, 5.79, 7.06], [4.82, 2.98, 7.4], [4.82, 8.65, 7.04], [7.9, 0.49, 10.17], [1.29, 3.34, 0.66], [0.54, 4.33, 3.0], [0.43, 9.28, 4.01], [10.2, 1.68, 2.24], [8.92, 9.59, 6.47], [6.49, 8.46, 9.24], [0.08, 5.87, 0.38], [0.04, 3.09, 5.41], [5.1, 4.05, 3.37], [2.22, 1.97, 3.46], [6.22, 2.24, 4.82], [1.5, 5.49, 7.4], [9.61, 2.13, 10.15], [6.58, 9.64, 4.58], [3.0, 4.69, 9.47], [9.6, 4.34, 8.53]], "Si": [[7.93, 4.38, 8.46], [9.79, 7.36, 0.07], [3.88, 4.65, 0.4], [1.33, 9.62, 5.41], [4.36, 1.39, 7.24], [8.37, 1.7, 9.14]]}}, "density": {"method": "The volume that VASP's r²SCAN+rVV10 gave after the learned potential's quench.", "known_error": "It was 4% from the measured density (root mean square) in 45 oxide glasses and dense films.", "g_per_cm3": 5.32}, "thermal_conductivity": {"method": "Calculated by the harmonic theory of Allen and Feldman, in r²SCAN+rVV10 without spin, by our plane-wave PAW DFT code. That relaxed the cell's atoms again at its volume, to 0.003 eV/Å, and found its force constants by perturbation theory, at 500 eV and Γ. They were interpolated to 4×4×4 wavevectors, with the long-ranged forces of the Born charges. A mode's diffusivity sums its couplings to the others by the heat flux, and we gave that sum's delta function a Gaussian's standard deviation of 1.5 meV, which is four spacings of the lower half of the modes. The modes have Bose–Einstein statistics, and the structure is frozen at every temperature. Anharmonicity, the long free paths of sound waves, any electrons' heat and a film's interfaces are left out.", "known_error": "It usually reads low, and it failed its check on films. For about 55 bulk oxide glasses at room temperature, it gave a median 0.8 of the measured value, and 0.65 to 1.1 for eight in ten. About a quarter of those were measured as diffusivities, which we multiplied by our own heat capacities. For 19 oxide and nitride films the median was 0.8 too, but that range was 0.5 to 1.6, and it predicted the changes between one laboratory's films no better than assuming none. In–Zn and In–Ga–Zn oxides read 0.45 to 0.75, and no oxide of Hf or Zr could be checked. Other temperatures are nearly unchecked, and the cold values can be much lower still, as Si₃N₄'s was at 100 K.", "at_300_k_w_per_m_k": 0.901, "along_x_y_and_z_at_300_k_w_per_m_k": [0.845, 0.929, 0.928], "by_temperature_w_per_m_k": {"100 K": 0.349, "150 K": 0.541, "200 K": 0.696, "250 K": 0.813, "300 K": 0.901, "400 K": 1.02, "500 K": 1.08, "600 K": 1.13}}, "dielectric_response": {"method": "Perturbation theory in r²SCAN+rVV10 by our DFT code, on a shifted 2×2×2 mesh, with the ions' part from the harmonic modes at Γ. One soft mode can dominate that part in a cell.", "known_error": "These weren't themselves checked against measurements. In 356 oxide cells both constants were a median 2% above those of a method in VASP, whose static constant erred by about 25% against measured oxides. That one was 1.6 to 1.8 times too high for five of nine films with much La or Zr, and only 0.4 to 0.6 of the four highest measured constants, those of Nb₂O₅, SrTa₂O₆, LaLuO₃ and a bismuth borate.", "electronic_dielectric_constant": 4.22, "static_dielectric_constant": 13.4, "mean_born_charges_e": {"Al": 2.79, "Hf": 4.58, "N": -2.66, "O": -2.24, "Si": 3.3}}, "run_times": ["r²SCAN+rVV10 relaxation, perturbation theory with a field and Allen–Feldman sums in our DFT code (97 atoms): 412 s on 16 vCPUs (AMD EPYC)."]}